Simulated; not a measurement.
{"formula": "SmPd2Al3", "space_group": "P6/mmm", "property": "relaxed structure and ground state", "method": {"name": "r²SCAN+D4", "program": "our DFT code", "in_general": "The crystal is relaxed with density functional theory in our DFT code, a plane-wave PAW code, using r²SCAN+D4, with spin. That is r²SCAN, a meta-GGA functional, with the D4 correction for dispersion forces. DFT starts from a learned potential's guess (PET-MAD or PET-OMat) where that lies near the starting structure, and from the starting structure too where the guess goes far. A few collinear magnetic orders are tried wherever a moment survives, and the relaxation keeps the starting symmetry unless such an order lowers it. All this is at 0 K, for perfectly ordered crystals, without zero-point energy, spin–orbit coupling or a Hubbard U. D4 adds an attraction between pairs of atoms, whose strength goes by their elements, their numbers of neighbours and their estimated charges, and a term for triples. For many elements the pairs' strength can change abruptly with the number of neighbours, which put steps of up to 40 meV per atom in the energies of their measured crystals as we scaled the cells. Such steps turned up with Be, Na, Mg, K, Ca, Cr, Mn, Fe, Co, Ni, Rb, Sr, Tc, Ru, Pd, In, Sn, Cs, Ba, Eu, Re, Os, Tl and Pb, though seldom with some of them. Smaller ones, of up to about 7 meV per atom, also turned up with some of the other elements, most often Mo and W.", "caveats": ["Holding 4f in the core leaves false steps in formation energy. Beyond La's own error against measurement, our sesquioxides in plain r²SCAN are bound too weakly by 0.4 eV for each Pr, 0.25 for Nd and 0.1 for Sm, and too strongly by up to 0.1 for Tb to Er and 0.2 for Tm.", "The steps are smaller in alloys. The energy above competing phases mostly cancels these steps. A frozen 4f shell overstates the lanthanides' contraction. In our r²SCAN tests against measured cells, insulators' volumes were typically 2% too large with Pr or Nd and 1 to 2% too small with Dy to Tm, against 0.5% too large with Y, La or Lu.", "Our PAW files hold the 4f electrons of Sm in the core, as those of a trivalent ion, so its 4f moments and levels are left out unless a method treats that shell by name."]}, "notes": ["Sm is calculated as trivalent, with its 4f electrons held in the core, so their moment and levels are left out. Its PAW file is pslibrary's, regenerated by Quantum ESPRESSO 7.5's atomic code with an added f projector that was set by agreement with VASP.", "Holding 4f in the core leaves false steps in formation energy. Beyond La's own error against measurement, our sesquioxides in plain r²SCAN are bound too weakly by 0.4 eV for each Pr, 0.25 for Nd and 0.1 for Sm, and too strongly by up to 0.1 for Tb to Er and 0.2 for Tm. Gd's and Lu's, with 4f in the valence, are 0.15 and 0.2 too weak on that scale. The steps are smaller in alloys. The energy above competing phases mostly cancels these steps. A frozen 4f shell overstates the lanthanides' contraction. In our r²SCAN tests against measured cells, insulators' volumes were typically 2% too large with Pr or Nd and 1 to 2% too small with Dy to Tm, against 0.5% too large with Y, La or Lu.", "The dispersion term of r²SCAN+D4 can change abruptly with an atom's number of neighbours. As we scaled measured crystals' cells, this put steps of up to 23 meV per atom in the energies of some with Pd. We didn't check this crystal or its elements' references for such a step. One could make its cell and energy wrong."], "structure": {"cell": {"a": 5.392, "c": 4.203}, "sites": [["Sm", "1a", 0, 0, 0], ["Pd", "2c", "1/3", "2/3", 0], ["Al", "3g", 0.5, 0, 0.5]], "relaxed_in": "r²SCAN+D4", "starting_structure": "a measured one from the Crystallography Open Database", "before_relaxation": {"space_group": "P6/mmm", "cell": {"a": 5.413, "c": 4.2}, "sites": [["Sm", "1a", 0, 0, 0], ["Pd", "2c", "1/3", "2/3", 0], ["Al", "3g", 0.5, 0, 0.5]]}}, "values": {"volume_Å3_per_atom": 17.64, "density_g_per_cm3": 6.97, "band_gap_eV": 0.0, "magnetic_order_without_4f_moments": "none"}, "measured": ["Measured at an unlisted temperature: a = 5.413 Å and c = 4.200 Å (Physik (Berlin) 186, 661, 1993; COD 1522065). The relaxed volume is 0.7% smaller."], "notes_on_the_results": {"notes": ["Relaxed SmPd₂Al₃: space group P6/mmm, 6 atoms in the primitive cell, 17.64 Å³ per atom, 6.97 g/cm³", "Neighbours: Sm has 6 Pd at 3.11 Å and 12 Al at 3.42 Å. Pd has 6 Al at 2.62 Å, 3 Sm at 3.11 Å and 3 Pd at 3.11 Å. Al has 4 Pd at 2.62 Å, 4 Al at 2.70 Å and 4 Sm at 3.42 Å [icosahedron].", "Formation energy: −0.903 eV per atom, from rhombohedral Sm (space group R-3m), fcc Pd (space group Fm-3m, ferromagnetic in r²SCAN+D4, unlike the real metal; the moments lower it by about 10 meV per atom) and fcc Al (space group Fm-3m).", "Magnetism: no moments. No lower state came from starting with parallel spins. Sm's 4f moment is left out, since its 4f electrons are held in the core.", "Band gap (r²SCAN+D4): none, so it is a metal. The density of states at the Fermi level, averaged over about 0.1 eV, is 0.40 per eV per atom."]}, "run_times": {"this_calculation": ["The learned potential PET-OMat, first guess at the structure, which DFT may not use (6 atoms): 8 s on 4 vCPUs (AMD EPYC).", "Our DFT code, r²SCAN+D4 single point, 5 runs (6 atoms): from 6 s (150 k-points, spin-polarised) to 12 s (972 k-points) on 4 vCPUs (AMD EPYC), summing to 41 s.", "Our DFT code, r²SCAN+D4 relaxation (6 atoms, 441 k-points, 5 steps): 10 s on 4 vCPUs (AMD EPYC).", "Our DFT code, r²SCAN+D4 relaxation (6 atoms, 972 k-points, 4 steps): 6 s on 16 vCPUs (AMD EPYC).", "Our DFT code, r²SCAN+D4 single point with band energies (6 atoms, 640 k-points, bands at 171 k-points): 13 s on 4 vCPUs (AMD EPYC).", "Together these used 6.4 vCPU-minutes."]}}